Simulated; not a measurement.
{"material": "P4₁32 Ta₃Al₂C(110) on I4/mmm Pt₂Si(112)", "family": "joints between two conductors", "design": {"substrate": "Pt2Si", "film": "Ta3Al2C", "fit": 1}, "method": "One abrupt interface between two stoichiometric slabs in vacuum, at 0 K, with the film strained to the substrate. Indices are on the axes of each space group's standard setting. Each crystal was relaxed beforehand in r²SCAN+rVV10 in VASP. The learned potential PET-MAD ranked its faces and endings, and with D3 chose the arrangement, and but for magnetic metals and some other magnets set the film's thinning and inner displacements and each slab's far face, which DFT holds as they are. r²SCAN+rVV10 in our DFT code (PAW, 480 eV, dipole correction) relaxed up to 6 Å on each side of the interface, and the same atoms of each slab alone, for up to three pairs of endings. The values are those of the pair with the highest work of separation less the cost of its two cuts, which is the potential's less what the bare slabs gain in DFT.", "check_against_measurements": {"summary": "The works were compared with published values for 30 pairs. The 6 pairs of solid elements, whose values rest on estimated surface energies, were 0.27 J/m² off (root mean square), but the 24 of a metal on a carbide, nitride or boride, mostly measured as liquid drops and then raised by 28% (the median by which the solid metals' calculated surface energies exceed their liquids' measured surface tensions), were 1.3 J/m² too high on average, and their differences hardly beat predicting none (1.15 against 1.26 J/m²). The work functions of 41 faces, nearly all of elements, were 0.31 eV off, and 0.11 eV too low on average. Works between other compounds, and the distance, are unchecked. About a fifth of the library was added after this comparison: most of its magnets, ordered alloys and semimetals, every crystal of over 24 atoms, and those with Pr, Nd or a noble gas.", "properties": {"work of separation": {"bar": "missed, with an error in a change of 1.18 J/m², against a bar of 0.45 and 1.44 for predicting no change", "least_change_taken_as_resolved": "1.45 J/m²"}, "contact potential": {"bar": "missed, with an error in a change of 0.41 eV, against a bar of 0.30 and 0.82 for predicting no change", "least_change_taken_as_resolved": "0.45 eV"}}}, "warnings": ["Nothing tests how far the two crystals would react in time, or whether this interface could be grown. Other faces, endings or oxygen contents can give very different values."], "caution": "Some of these results are doubtful; see the notes after them.", "substrate": {"formula": "Pt2Si", "space_group": "I4/mmm", "lattice_lengths_A": [3.938, 3.938, 5.954], "face": "(112)", "cells_in_the_ending": 1, "outer_planes_before_relaxing": "Pt₂Si, Pt₂Si at 2.0 Å", "on_the_relaxed_bare_face": "each element's outermost atom lies at a depth of 0.0 Å for Si and 0.2 Å for Pt", "bare_work_function_eV": 5.35}, "film": {"formula": "Ta3Al2C", "space_group": "P4_132", "lattice_lengths_A": [7.043, 7.043, 7.043], "face": "(110)", "cells_in_the_ending": 1, "outer_planes_before_relaxing": "Ta₂Al₂, Ta₂Al₂ at 1.0 Å, Al₂C at 1.8 Å, Ta₂ at 2.2 Å", "on_the_relaxed_bare_face": "each element's outermost atom lies at a depth of 0.0 Å for Al, 0.3 Å for Ta and 1.8 Å for C", "note": "The lattice lengths are the unstrained crystal's, and the bare levels the strained film's.", "bare_work_function_eV": 4.1}, "fit": "1 cell of Ta₃Al₂C(110) on 3 of Pt₂Si(112), with [001] along [1-31], in 68.1 Å² and 126 atoms; the film is strained by +0.2% and −3.2% in the plane and +1.1% along its normal", "values": {"work_of_separation_J_per_m2": 4.02, "shortest_distance_across_A": 2.39, "contact_potential_eV": -1.25}, "standard_errors": {}, "definitions": {"work_of_separation_J_per_m2": "The energy to part the interface into two relaxed slabs, with the film still strained.", "shortest_distance_across_A": "The shortest distance between an atom of the substrate and one of the film.", "contact_potential_eV": "The film's work function less the substrate's, on the bare faces that join."}, "search": ["the learned potential PET-MAD, with D3's dispersion, relaxed 30 placings of 3 pairs of endings, and has a work of separation of 4.21 J/m² for this one", "Pt₂Si ends, before relaxing and in one cell of its face, in Pt₂Si, Pt₂Si at 2.0 Å", "Ta₃Al₂C ends, before relaxing and in one cell of its face, in Ta₂Al₂, Ta₂Al₂ at 1.0 Å, Al₂C at 1.8 Å, Ta₂ at 2.2 Å", "Ta₃Al₂C is chiral, and the search may have laid it in either hand"], "other_endings": ["in the same DFT with Ta₃Al₂C ending in Ta₂Al₂, Al₂C at 0.8 Å, Ta₂ at 1.2 Å, Ta at 1.6 Å, which ranks 0.40 J/m² behind: contact potential −1.07 eV and work of separation 3.50 J/m², with a bare work function of 4.28 eV for Ta₃Al₂C and Al–Pt nearest across (its joined cell's furthest atom, of Si, moved 2.05 Å; less sure, for a rearranged joined cell)", "in the same DFT with Ta₃Al₂C ending in Al₂C, Ta₂ at 0.4 Å, Ta at 0.8 Å, Ta₂C₂ at 1.2 Å, which ranks 0.93 J/m² behind: contact potential −1.08 eV and work of separation 3.15 J/m², with a bare work function of 4.27 eV for Ta₃Al₂C and C–Si nearest across (its joined cell's furthest atom, of Pt, moved 1.22 Å; less sure, for a rearranged joined cell and the start of a reaction or of mixing)"], "bonding": "shortest distance across 2.39 Å (Al–Pt, the film's atom first); contacts within 1.17 times their covalent radii and 0.7 Å of both atoms' shortest: Al–Pt 13.2 per nm² at 2.39–2.75 Å, Ta–Pt 20.6 per nm² at 2.67–3.08 Å, Ta–Si 5.9 per nm² at 2.67–2.94 Å", "structure": {"cell_A": [[4.076, 5.569, 0.0], [-8.153, 5.569, 0.0], [0.0, 0.0, 40.32]], "symbols": "Pt Pt Si Pt Pt Si Pt Pt Si Pt Pt Si Pt Pt Si Pt Pt Si Pt Pt Si Pt Pt Si Pt Pt Si Pt Pt Si Pt Pt Si Pt Pt Si Pt Pt Si Pt Pt Si Pt Pt Si Pt Pt Si Pt Pt Si Pt Pt Si Al Al C Ta Ta Ta Ta Ta C C Ta Ta Ta Al Al C Al Al Ta Ta Ta Ta Al Al Al Al C Ta Ta Ta Ta Ta C C Ta Ta Ta Al Al C Al Al Ta Ta Ta Ta Al Al Al Al C Ta Ta Ta Ta Ta C C Ta Ta Ta Al Al C Al Al Ta Ta Ta Ta Al Al", "substrate_atoms": 54, "positions_from_the_learned_potential_A": [[-3.7, 7.0, 7.21], [-3.7, 9.71, 7.21], [-1.66, 8.36, 7.09], [-5.75, 4.19, 9.17], [-1.67, 6.96, 9.16], [-3.71, 5.57, 9.1], [-3.74, 6.96, 11.16], [-3.74, 9.75, 11.16], [-1.71, 8.35, 11.15], [-5.8, 4.21, 13.12], [-1.72, 6.97, 13.16], [-3.75, 5.58, 13.21], [-3.8, 6.94, 15.21], [-3.86, 9.68, 15.15], [-1.75, 8.48, 15.12], [-2.26, 9.67, 17.71], [-1.55, 7.11, 16.95], [-4.37, 5.45, 17.06], [0.38, 1.43, 7.21], [0.38, 4.14, 7.21], [-5.74, 8.36, 7.09], [2.4, 4.19, 9.17], [-5.75, 6.96, 9.16], [-7.79, 5.57, 9.1], [0.33, 1.39, 11.16], [0.33, 4.18, 11.16], [-5.78, 8.35, 11.15], [2.37, 4.16, 13.15], [-5.8, 6.97, 13.18], [-7.84, 5.57, 13.19], [0.22, 1.34, 15.2], [0.33, 4.07, 15.06], [-5.84, 8.28, 15.35], [2.1, 5.34, 18.4], [-6.21, 6.89, 17.38], [-4.13, 11.04, 17.08], [0.38, 7.0, 7.21], [-3.7, 4.14, 7.21], [-1.66, 2.79, 7.09], [-1.67, 4.19, 9.17], [-1.67, 1.39, 9.16], [0.36, 5.57, 9.1], [0.33, 6.96, 11.16], [-3.74, 4.18, 11.16], [-1.71, 2.79, 11.15], [-1.73, 4.18, 13.16], [-1.7, 1.4, 13.16], [0.33, 5.57, 13.16], [0.42, 6.96, 15.11], [-3.75, 4.15, 15.19], [-1.7, 2.81, 15.33], [-2.54, 5.17, 18.47], [-2.25, 2.49, 17.72], [0.12, 5.37, 16.95], [1.41, 2.56, 33.22], [-1.84, 7.97, 33.22], [-2.25, 2.48, 33.23], [-0.84, 0.92, 32.76], [-3.67, 4.05, 32.76], [-6.33, 5.26, 32.43], [-0.9, 3.61, 32.04], [0.47, 6.93, 32.04], [-4.34, 10.14, 32.15], [-4.25, 5.96, 32.15], [-4.29, 8.05, 31.6], [-2.26, 5.98, 31.18], [1.83, 4.56, 31.18], [-1.47, 8.65, 30.79], [1.04, 1.88, 30.79], [-0.21, 5.27, 30.84], [-3.06, 3.48, 30.08], [-1.44, 1.48, 30.08], [-4.93, 5.74, 29.96], [-3.65, 10.37, 29.95], [-0.21, 6.68, 29.13], [-0.22, 3.86, 29.13], [-3.07, 7.67, 29.0], [-5.52, 8.43, 29.0], [-2.6, 5.26, 28.27], [2.17, 5.27, 28.27], [-6.33, 5.27, 28.32], [-4.93, 3.66, 27.92], [0.43, 1.31, 27.92], [-2.25, 2.48, 27.49], [-4.94, 6.41, 27.05], [-3.64, 9.7, 27.05], [-0.22, 7.37, 27.04], [-0.21, 3.17, 27.04], [-0.21, 5.27, 26.57], [1.82, 3.21, 26.18], [-2.25, 7.33, 26.18], [2.62, 5.87, 25.79], [-3.05, 4.66, 25.79], [-4.29, 8.05, 25.78], [-7.13, 6.27, 25.09], [-5.53, 4.27, 25.08], [-0.86, 2.96, 24.93], [0.43, 7.59, 24.93], [-4.31, 9.48, 24.11], [-4.27, 6.63, 24.1], [1.02, 4.88, 23.99], [-1.46, 5.65, 23.99], [1.48, 2.47, 23.25], [-1.91, 8.06, 23.27], [-2.25, 2.49, 23.3], [-0.86, 0.87, 22.92], [-3.65, 4.1, 22.92], [-6.33, 5.27, 22.47], [-0.88, 3.62, 22.02], [0.43, 6.9, 22.04], [-4.26, 10.16, 22.0], [-4.33, 5.96, 21.98], [-4.29, 8.06, 21.5], [-2.28, 6.01, 21.23], [1.84, 4.54, 21.22], [-1.49, 8.68, 20.77], [1.06, 1.88, 20.75], [-0.22, 5.24, 20.77], [-3.07, 3.47, 20.13], [-1.45, 1.49, 20.11], [-4.96, 5.67, 19.91], [-3.66, 10.48, 19.95], [-0.17, 6.69, 19.23], [-0.29, 3.83, 19.15], [-3.05, 7.61, 18.95], [-5.57, 8.56, 18.98]], "relaxed_positions_A": [[-3.7, 7.0, 7.21], [-3.7, 9.71, 7.21], [-1.66, 8.36, 7.09], [-5.75, 4.19, 9.17], [-1.67, 6.96, 9.16], [-3.71, 5.57, 9.1], [-3.74, 6.96, 11.16], [-3.74, 9.75, 11.16], [-1.71, 8.35, 11.15], [-5.81, 4.21, 13.15], [-1.72, 6.99, 13.17], [-3.76, 5.58, 13.19], [-3.77, 6.92, 15.18], [-3.89, 9.62, 15.14], [-1.75, 8.49, 15.18], [-2.21, 9.61, 17.68], [-1.51, 6.99, 16.92], [-4.4, 5.53, 17.07], [0.38, 1.43, 7.21], [0.38, 4.14, 7.21], [-5.74, 8.36, 7.09], [2.4, 4.19, 9.17], [-5.75, 6.96, 9.16], [-7.79, 5.57, 9.1], [0.33, 1.39, 11.16], [0.33, 4.18, 11.16], [-5.78, 8.35, 11.15], [2.38, 4.17, 13.12], [-5.82, 6.99, 13.22], [-7.83, 5.59, 13.2], [0.2, 1.31, 15.25], [0.41, 4.04, 15.07], [-5.85, 8.15, 15.56], [2.13, 5.33, 18.45], [-6.36, 6.82, 17.59], [-4.15, 10.91, 17.09], [0.38, 7.0, 7.21], [-3.7, 4.14, 7.21], [-1.66, 2.79, 7.09], [-1.67, 4.19, 9.17], [-1.67, 1.39, 9.16], [0.36, 5.57, 9.1], [0.33, 6.96, 11.16], [-3.74, 4.18, 11.16], [-1.71, 2.79, 11.15], [-1.72, 4.19, 13.18], [-1.69, 1.41, 13.16], [0.34, 5.56, 13.16], [0.44, 6.99, 15.07], [-3.76, 4.17, 15.19], [-1.69, 2.86, 15.37], [-2.6, 5.16, 18.52], [-2.2, 2.49, 17.76], [0.34, 5.44, 16.89], [1.41, 2.56, 33.26], [-1.85, 7.97, 33.25], [-2.26, 2.48, 33.26], [-0.84, 0.92, 32.8], [-3.67, 4.04, 32.8], [-6.33, 5.26, 32.47], [-0.91, 3.6, 32.07], [0.47, 6.93, 32.07], [-4.34, 10.14, 32.19], [-4.25, 5.96, 32.19], [-4.3, 8.05, 31.64], [-2.27, 5.97, 31.22], [1.83, 4.55, 31.22], [-1.48, 8.65, 30.83], [1.03, 1.87, 30.83], [-0.22, 5.26, 30.88], [-3.07, 3.48, 30.12], [-1.45, 1.48, 30.11], [-4.94, 5.73, 29.99], [-3.66, 10.37, 29.99], [-0.21, 6.68, 29.17], [-0.23, 3.85, 29.17], [-3.07, 7.67, 29.04], [-5.53, 8.43, 29.04], [-2.6, 5.26, 28.31], [2.16, 5.27, 28.31], [-6.34, 5.27, 28.36], [-4.94, 3.66, 27.96], [0.42, 1.31, 27.95], [-2.26, 2.48, 27.53], [-4.95, 6.4, 27.08], [-3.64, 9.7, 27.08], [-0.22, 7.37, 27.07], [-0.22, 3.17, 27.08], [-0.22, 5.27, 26.61], [1.82, 3.2, 26.21], [-2.26, 7.33, 26.22], [2.61, 5.87, 25.82], [-3.06, 4.66, 25.83], [-4.3, 8.05, 25.81], [-7.13, 6.27, 25.12], [-5.53, 4.26, 25.12], [-0.87, 2.95, 24.97], [0.42, 7.58, 24.97], [-4.32, 9.48, 24.13], [-4.28, 6.63, 24.13], [1.02, 4.88, 24.02], [-1.46, 5.65, 24.01], [1.47, 2.47, 23.28], [-1.91, 8.06, 23.29], [-2.26, 2.48, 23.33], [-0.87, 0.87, 22.93], [-3.65, 4.1, 22.92], [-6.33, 5.27, 22.5], [-0.88, 3.62, 22.05], [0.44, 6.88, 22.09], [-4.26, 10.17, 22.02], [-4.34, 5.94, 21.99], [-4.28, 8.06, 21.52], [-2.27, 6.0, 21.24], [1.84, 4.54, 21.25], [-1.5, 8.67, 20.79], [1.07, 1.88, 20.74], [-0.22, 5.24, 20.76], [-3.09, 3.45, 20.17], [-1.44, 1.48, 20.15], [-4.96, 5.7, 19.91], [-3.64, 10.43, 19.95], [-0.18, 6.67, 19.2], [-0.29, 3.85, 19.12], [-3.01, 7.61, 18.97], [-5.53, 8.57, 18.99]], "largest_force_eV_per_A": 0.076}, "notes_on_the_results": {"warnings": ["The joined cell has rearranged, moving an atom of Pt in Pt₂Si by 1.7 Å, and another search could end elsewhere.", "The crystals have begun to react or mix, and the values include that. These atoms have lost at least half of their shortest bonds to their own crystal, and are bonded to the other: 1 Pt of Pt₂Si (from Pt to Al) and 1 Pt of Pt₂Si (from Si to Al)."]}, "run_times": ["structure search with the learned potential PET-MAD and D3 (126 atoms): 348 s on 16 vCPUs (AMD EPYC).", "r²SCAN+rVV10 relaxation of a slab in our DFT code, 7 runs (54 to 126 atoms): 30 to 245 s each on 16 vCPUs (AMD EPYC, Intel Xeon).", "r²SCAN+rVV10 single point of a slab in our DFT code, 7 runs (54 to 126 atoms): 78 to 395 s each on 16 vCPUs (AMD EPYC, Intel Xeon)."]}